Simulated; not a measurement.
{"formula": "CsCdCl3", "space_group": "P6_3/mmc", "property": "refractive index and optical absorption", "method": {"name": "r²SCAN+rVV10 by independent particles, moved to HSE06's gap, without excitons, local fields, phonons or spin–orbit coupling", "program": "dft", "known_error": "In our tests on 54 crystals with direct gaps over 1.2 eV, it missed the refractive index measured below the gap by 3% on average, while Abbe numbers were about a quarter too high, and absorption near the edge was often only half the measured."}, "notes": ["The onsets share the error of HSE06's gap. In our tests on 31 oxides and halides of Zn, Cd, Ga, In, Ge, Sn or Sb, HSE06's gap was nearly always narrower than the measured one, by 0.55 eV on average.", "The remaining notes are on the crystal's structure and ground state.", "The gap of a halide in r²SCAN+rVV10 is typically 25 to 35% too narrow, by our tests."], "values": {"refractive_index_at_long_wavelengths": 1.78, "electronic_permittivity": 3.15, "refractive_index_at_589_nm": 1.81, "birefringence_at_long_wavelengths": 0.005, "birefringence_at_589_nm": 0.005, "abbe_number": 35, "onset_of_direct_absorption_at_1_per_μm_eV": 4.53, "onset_above_band_gap_eV": 0.52, "onset_of_direct_absorption_at_10_per_μm_eV": 5.89, "direct_absorption_at_589_nm_per_μm": 0, "efficiency_of_an_ideal_solar_cell_0.5_μm_thick_by_direct_absorption_percent": 0.0}, "structure": {"cell": {"a": 7.378, "c": 18.387}, "sites": [["Cs", "2b", 0, 0, 0.25], ["Cs", "4f", "1/3", "2/3", 0.0858], ["Cd", "2a", 0, 0, 0], ["Cd", "4f", "1/3", "2/3", 0.6613], ["Cl", "6h", 0.5039, 0.0078, 0.25], ["Cl", "12k", 0.1659, 0.3318, 0.582]], "relaxed_in": "r²SCAN+rVV10", "starting_structure": "a measured one from the Crystallography Open Database"}, "measured": ["The measured optical gap is 5.13 eV, from a Tauc plot for direct transitions, at an unstated temperature, by diffuse reflectance, on nanoparticles, taken here to be of the form with space group P6_3/mmc (Holder et al., Inorganic Chemistry, 2020).", "The measured refractive index is 1.75, for light polarised along c, on a powder (Swanson et al., NBS Monograph 25, Section 5, 1967).", "The measured refractive index is 1.737, for light polarised in the basal plane, on a powder (Swanson et al., NBS Monograph 25, Section 5, 1967).", "A measured optical gap includes the effect of vibrations, which usually narrow it, by as much as 1 eV in the widest gaps. The exciton's binding lowers it too, and only some calculations include that. It can lie above a calculated one where the gap is indirect or forbidden, or where it is read from a Tauc plot, which depends on the kind of transition that is assumed.", "An index that is measured with visible or near-infrared light lies above its long-wavelength limit, and the more so the nearer the light is to the gap."], "ground_state": {"method": "r²SCAN+rVV10", "program": "dft", "energy_above_hull_meV_per_atom": 0, "magnetic_order": "none"}, "notes_on_the_results": {"notes": ["Every transition is moved up by 0.72 eV, which makes the least direct gap 4.00 eV, as in HSE06. That is also its band gap.", "The transition across r²SCAN+rVV10's least direct gap, at Γ, is forbidden or nearly so: its Kane energy 2|p|²/m is under 0.01 eV. The first transition at that point whose mean Kane energy is 1 eV or more lies 0.53 eV higher.", "Direct absorption that is under 1 per μm, but can still matter in a thick piece, begins at the least direct gap of 4.00 eV.", "Some polarisation reaches 1 per μm at 4.51 eV, and at 4.60 eV all of them do, a spread of 0.08 eV. By axis, it is first reached at 4.51 eV across c and 4.60 eV along c.", "Up to 11 eV, the mean ε₂, smoothed by 0.1 eV, has peaks of 3.9 at 9.2 eV and 3.9 at 10.2 eV."]}, "run_times": {"this_property": ["HSE06 single point with band energies (30 atoms, 9 k-points, bands at 4 k-points): 51 s on 16 vCPUs (AMD EPYC).", "r²SCAN+rVV10 single point with independent-particle optics (30 atoms, 32 k-points, 303 bands, k·p interpolation between the k-points): 2.3 min on 4 vCPUs (AMD EPYC).", "r²SCAN+rVV10 single point with independent-particle optics (30 atoms, 32 k-points, 1 k-point for the optics, 64 empty bands): 26 s on 16 vCPUs (AMD EPYC).", "Together these used 30 vCPU-minutes."]}}